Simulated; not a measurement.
{"formula": "Ca2Ni2In", "space_group": "Cmmm", "property": "optical response and colour of a metal", "method": {"name": "r²SCAN", "program": "dft", "known_error": "In our tests on 21 metals, its reflectance near 633 nm missed the measured one by 4 percentage points in the median, but by 19 to 28 in copper, TiN and AuAl₂, and in an earlier test by 38 in VN."}, "notes": ["The spectrum is that of independent particles, without local fields or spin–orbit coupling. The free electrons' damping isn't calculated, but taken as 0.1 eV. The transitions between bands are smeared by 0.1 eV, and their lifetimes, which would smooth peaks and dips, are left out.", "A reflectance is a flat surface's at normal incidence, and the colour is that of its mirror reflection in daylight. They and ε are means over polarisations. The film is free-standing and has that mean ε, and the sunlight is AM1.5G. The sphere is far smaller than the wavelength, and a value for a range is a mean over photon energy.", "These are the figures of the magnetic order that is given, and can change much with that order. The plasma energy and colour can be far off if the moments are false.", "The lowest plasmon is taken as the first energy at which ε₁ rises through zero with an ε₂ under 2, or under 5 if that zero is sharp. The strongest peak of energy loss can lie far higher. Over 8 eV ε₁ often grazes zero, so the plasmon can be many eV wide, and another zero could have counted. Its energy hasn't been tested against measurement."], "caution": "The crystal's structure or ground state is in some doubt; see the notes after the results.", "structure": {"cell": {"a": 3.89, "b": 13.334, "c": 4.123}, "sites": [["Ca", "4i", 0, 0.138, 0], ["Ni", "4j", 0, 0.2978, 0.5], ["In", "2c", 0.5, 0, 0.5]], "relaxed_in": "r²SCAN", "starting_structure": "a calculated one from the Alexandria database"}, "values": {"unscreened_plasma_energy_of_free_electrons_eV": 4.52, "least_unscreened_plasma_energy_over_polarisations_eV": 4.45, "polarisation_of_plasmon_and_onset": "none, as they are those of the mean ε", "lowest_plasmon_eV": 10.88, "interband_onset_eV": null, "reflectance_percent": {"450 nm": 56, "550 nm": 56, "633 nm": 59, "650 nm": 59}, "permittivity_at_633_nm": {"ε1": -6.3, "ε2": 15}, "interband_ε2": {"0.5 eV": 50, "0.75 eV": 31, "1 eV": 27, "1.25 eV": 21, "1.5 eV": 19, "2 eV": 15, "3 eV": 9.0, "5 eV": 3.5}, "plasmonic_quality_−ε1/ε2_at_633_nm": 0.41, "colour_CIELAB": {"L*": 80, "a*": 2, "b*": 0, "C*": 2}, "sunlight_absorbed_by_an_opaque_piece_percent": 38, "daylight_through_a_10_nm_film_percent": 30, "width_of_hyperbolic_range_eV": 0.0, "absorption_of_a_small_sphere_in_water_um2_per_um3": {"400 to 700 nm": 21, "700 to 1350 nm": 6.8}, "mean_interband_ε2_from_800_to_2500_nm": 27}, "ground_state": {"method": "r²SCAN", "program": "dft", "energy_above_hull_meV_per_atom": 72, "magnetic_order": "ferromagnetic", "kind_of_order_is_decided_in_this_method": false}, "notes_on_the_results": {"notes": ["The free electrons' plasma energy is 4.52 eV (4.4 along a, 4.6 along b and 4.5 along c). With the transitions between bands, the lowest plasmon lies at 10.88 eV, where the mean ε₁ rises through zero and ε₂, with the free electrons' part, is 0.66.", "The mean ε₂ of the transitions between bands is already over 1 at 0.3 eV, the lowest energy that is looked at, so no onset is given. A clear window, in which it stays under 1 just above the plasmon, is looked for only where the plasmon lies under 5 eV.", "At 633 nm, by axis, ε is −8.2 + 13i along a, −10 + 17i along b and −0.31 + 16i along c. Depending on the polarisation, it reflects 62% along a, 65% along b and 50% along c, a contrast of 15 points.", "The absorption of a small sphere of it in water has no strong, clear peak between 0.5 and 5 eV, but rises to 124 μm² per μm³ by 5 eV. The sphere's plasmon needs ε₁ near −3.5 and a small ε₂.", "From 1.36 eV to 1.94 eV, ε₁ is negative for one polarisation and positive for another, and that is the widest of several such stretches. But to count as hyperbolic it has to be larger in size than ε₂ in both, and no such range is 0.05 eV wide. Within that stretch it comes nearest at 1.78 eV, where ε is −9.7 + 16i along a, −12 + 21i along b and 1.6 + 15i along c.", "The remaining notes are on the crystal's structure and ground state.", "Another structure of this formula, one built by analogy with a form of Ca₂Pd₂In, in space group C2/c, lies 39 meV per atom below the crystal.", "DFT often gives a metal weak moments that the real one lacks, so this one's may not be real."]}, "run_times": {"this_property": ["r²SCAN single point with independent-particle optics (5 atoms, 864 k-points, 432-point k-mesh for the optics, 87 bands, k·p interpolation between the k-points, spin-polarised): 2.2 min on 4 vCPUs (Intel Xeon)."]}}